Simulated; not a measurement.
{"formula": "Zn2SnGeN4", "space_group": "Pmn2_1", "property": "infrared spectrum", "method": {"name": "r²SCAN, from the harmonic vibrations at Γ and the Born charges", "program": "dft", "known_error": "In our tests of r²SCAN on 200 measured infrared and Raman lines of 41 crystals, half of the frequencies were within 1.6% and nine in ten within 7%, soft ones worst, but no intensity was compared with a measurement."}, "notes": ["By symmetry, the optical modes are 10A2, seen in Raman spectra alone; and 13A1 + 9B1 + 13B2, seen in both Raman and infrared spectra.", "Only a few kinds of bond are examined in naming a mode's motion, so it may also stretch others.", "The lines are at their harmonic, transverse frequencies. Stability away from Γ wasn't calculated. Intensities are areas, averaged over directions and for a mole of the formula as it's written. A relative one has the largest as 100, and is null where symmetry forbids the line. Brackets give the direction of the field that is absorbed. Only the main shares of the kinetic energy are given.", "The values leave out spin–orbit coupling."], "caution": "Some of these results are doubtful; see the notes after them.", "structure": {"cell": {"a": 6.487, "b": 5.702, "c": 5.335}, "sites": [["Zn", "4b", 0.2492, 0.166, 0], ["Sn", "2a", 0, 0.3411, 0.5004], ["Ge", "2a", 0, 0.672, 0.0017], ["N", "2a", 0, 0.3608, 0.8885], ["N", "2a", 0, 0.6741, 0.3506], ["N", "4b", 0.2339, 0.8284, 0.8833]], "relaxed_in": "r²SCAN", "starting_structure": "a calculated one from the Alexandria database"}, "values": {"infrared_active_lines": 35, "strongest_line_cm-1": 465, "its_intensity_km_per_mol": 1203, "total_intensity_km_per_mol": 6986, "highest_polar_longitudinal_frequency_cm-1": 756, "lines": [{"frequency_cm-1": 106, "symmetry": "A2", "relative_intensity": null, "raman_active": true, "kinetic_energy": "Sn 63%, Ge 25%"}, {"frequency_cm-1": 114, "symmetry": "A1 (∥ c)", "relative_intensity": 0, "raman_active": true, "kinetic_energy": "Sn 49%, Zn 39%"}, {"frequency_cm-1": 117, "symmetry": "A2", "relative_intensity": null, "raman_active": true, "kinetic_energy": "Zn 89%"}, {"frequency_cm-1": 136, "symmetry": "B2 (∥ b)", "relative_intensity": 0, "raman_active": true, "kinetic_energy": "Sn 70%, Zn 19%"}, {"frequency_cm-1": 149, "symmetry": "A2", "relative_intensity": null, "raman_active": true, "kinetic_energy": "Zn 94%"}, {"frequency_cm-1": 150, "symmetry": "B1 (∥ a)", "relative_intensity": 0, "raman_active": true, "kinetic_energy": "Zn 55%, Sn 35%"}, {"frequency_cm-1": 156, "symmetry": "A1 (∥ c)", "relative_intensity": 0, "raman_active": true, "kinetic_energy": "Zn 35%, Ge 33%, Sn 23%"}, {"frequency_cm-1": 163, "symmetry": "B1 (∥ a)", "relative_intensity": 0, "raman_active": true, "kinetic_energy": "Zn 91%"}, {"frequency_cm-1": 165, "symmetry": "B2 (∥ b)", "relative_intensity": 0, "raman_active": true, "kinetic_energy": "Zn 51%, Ge 36%"}, {"frequency_cm-1": 183, "symmetry": "A2", "relative_intensity": null, "raman_active": true, "kinetic_energy": "Zn 96%"}, {"frequency_cm-1": 185, "symmetry": "B1 (∥ a)", "relative_intensity": 0, "raman_active": true, "kinetic_energy": "Zn 93%"}, {"frequency_cm-1": 187, "symmetry": "A1 (∥ c)", "relative_intensity": 0, "raman_active": true, "kinetic_energy": "Zn 45%, Sn 44%"}, {"frequency_cm-1": 194, "symmetry": "B2 (∥ b)", "relative_intensity": 0, "raman_active": true, "kinetic_energy": "Zn 56%, Sn 29%"}, {"frequency_cm-1": 197, "symmetry": "A1 (∥ c)", "relative_intensity": 0, "raman_active": true, "kinetic_energy": "Zn 72%"}, {"frequency_cm-1": 214, "symmetry": "B2 (∥ b)", "relative_intensity": 0, "raman_active": true, "kinetic_energy": "Zn 56%, Sn 32%"}, {"frequency_cm-1": 259, "symmetry": "B2 (∥ b)", "relative_intensity": 8, "raman_active": true, "kinetic_energy": "Zn 48%, Ge 45%"}, {"frequency_cm-1": 261, "symmetry": "A1 (∥ c)", "relative_intensity": 2, "raman_active": true, "kinetic_energy": "Ge 54%, Zn 23%, Sn 17%"}, {"frequency_cm-1": 268, "symmetry": "A2", "relative_intensity": null, "raman_active": true, "kinetic_energy": "Ge 61%, Sn 27%"}, {"frequency_cm-1": 273, "symmetry": "A1 (∥ c)", "relative_intensity": 5, "raman_active": true, "kinetic_energy": "Zn 43%, Ge 39%"}, {"frequency_cm-1": 286, "symmetry": "B1 (∥ a)", "relative_intensity": 4, "raman_active": true, "kinetic_energy": "Ge 53%, Sn 28%"}, {"frequency_cm-1": 299, "symmetry": "B2 (∥ b)", "relative_intensity": 0, "raman_active": true, "kinetic_energy": "Ge 47%, Zn 28%, Sn 19%"}, {"frequency_cm-1": 423, "symmetry": "A2", "relative_intensity": null, "raman_active": true, "kinetic_energy": "N 90%"}, {"frequency_cm-1": 441, "symmetry": "B1 (∥ a)", "relative_intensity": 93, "raman_active": true, "kinetic_energy": "N 86%"}, {"frequency_cm-1": 465, "symmetry": "A1 (∥ c)", "relative_intensity": 100, "raman_active": true, "kinetic_energy": "N 88%"}, {"frequency_cm-1": 486, "symmetry": "A2", "relative_intensity": null, "raman_active": true, "kinetic_energy": "N 94%"}, {"frequency_cm-1": 492, "symmetry": "B2 (∥ b)", "relative_intensity": 52, "raman_active": true, "kinetic_energy": "N 91%"}, {"frequency_cm-1": 502, "symmetry": "B1 (∥ a)", "relative_intensity": 0, "raman_active": true, "kinetic_energy": "N 99%"}, {"frequency_cm-1": 530, "symmetry": "A1 (∥ c)", "relative_intensity": 56, "raman_active": true, "kinetic_energy": "N 87%"}, {"frequency_cm-1": 546, "symmetry": "B1 (∥ a)", "relative_intensity": 0, "raman_active": true, "kinetic_energy": "N 96%"}, {"frequency_cm-1": 549, "symmetry": "B2 (∥ b)", "relative_intensity": 25, "raman_active": true, "kinetic_energy": "N 93%"}, {"frequency_cm-1": 560, "symmetry": "A2", "relative_intensity": null, "raman_active": true, "kinetic_energy": "N 92%"}, {"frequency_cm-1": 565, "symmetry": "B2 (∥ b)", "relative_intensity": 67, "raman_active": true, "kinetic_energy": "N 89%"}, {"frequency_cm-1": 570, "symmetry": "B1 (∥ a)", "relative_intensity": 24, "raman_active": true, "kinetic_energy": "N 94%"}, {"frequency_cm-1": 585, "symmetry": "A2", "relative_intensity": null, "raman_active": true, "kinetic_energy": "N 95%"}, {"frequency_cm-1": 586, "symmetry": "A1 (∥ c)", "relative_intensity": 0, "raman_active": true, "kinetic_energy": "N 93%"}, {"frequency_cm-1": 612, "symmetry": "A1 (∥ c)", "relative_intensity": 1, "raman_active": true, "kinetic_energy": "N 95%"}, {"frequency_cm-1": 617, "symmetry": "B2 (∥ b)", "relative_intensity": 4, "raman_active": true, "kinetic_energy": "N 96%"}, {"frequency_cm-1": 645, "symmetry": "A2", "relative_intensity": null, "raman_active": true, "kinetic_energy": "N 89%", "motion": "stretches Ge–N"}, {"frequency_cm-1": 648, "symmetry": "B1 (∥ a)", "relative_intensity": 77, "raman_active": true, "kinetic_energy": "N 90%", "motion": "stretches Ge–N"}, {"frequency_cm-1": 680, "symmetry": "B2 (∥ b)", "relative_intensity": 6, "raman_active": true, "kinetic_energy": "N 93%", "motion": "stretches Ge–N"}, {"frequency_cm-1": 682, "symmetry": "A1 (∥ c)", "relative_intensity": 10, "raman_active": true, "kinetic_energy": "N 95%", "motion": "stretches Ge–N"}, {"frequency_cm-1": 700, "symmetry": "A1 (∥ c)", "relative_intensity": 21, "raman_active": true, "kinetic_energy": "N 95%", "motion": "stretches Ge–N"}, {"frequency_cm-1": 708, "symmetry": "A1 (∥ c)", "relative_intensity": 13, "raman_active": true, "kinetic_energy": "N 98%", "motion": "stretches Ge–N"}, {"frequency_cm-1": 713, "symmetry": "B2 (∥ b)", "relative_intensity": 11, "raman_active": true, "kinetic_energy": "N 94%", "motion": "stretches Ge–N"}, {"frequency_cm-1": 731, "symmetry": "B2 (∥ b)", "relative_intensity": 0, "raman_active": true, "kinetic_energy": "N 97%", "motion": "stretches Ge–N"}]}, "ground_state": {"method": "r²SCAN", "program": "dft", "energy_above_hull_meV_per_atom": 11, "magnetic_order": "none"}, "notes_on_the_results": {"notes": ["The second strongest line, at 441 cm⁻¹, is 93% as strong as the strongest, so a small error could make them change places.", "The Born charges, as means over directions and each element's atoms, are 2.05 for Zn, 3.41 for Sn, 3.07 for Ge and −2.64 for N.", "The remaining notes are on the crystal's structure and ground state.", "At its size, the gap in r²SCAN is typically 20 to 40% too narrow, by our tests, and can be under half the real one."]}, "run_times": {"this_property": ["r²SCAN DFPT Γ-point phonons, permittivity and Born charges with their ground state (16 atoms, 120 k-points, 720-point k-mesh for the density and further k-points of its own for the field's response): 2.7 min on 16 vCPUs (AMD EPYC)."]}}